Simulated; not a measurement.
{"formula": "La2NiPd4Sb3", "space_group": "P-4m2", "property": "electric field gradients and quadrupole couplings", "method": {"name": "r²SCAN", "program": "our DFT code", "known_error": "In our tests on 74 crystals, none a known magnet or with a U, 83 quadrupole couplings lay typically 10% from the measured ones, but small ones can be far off, and in four salts with nearly degenerate d orbitals Fe's Mössbauer splittings were mostly 1.6 to 3 times too large."}, "notes": ["The gradients are for atoms at rest. Vzz is the tensor's principal value of largest size. A coupling is the size of eQVzz/h, for the isotope's tabulated quadrupole moment Q (Stone, IAEA, INDC(NDS)-0833, 2021). A site's number counts its element's sites in the structure's order.", "Spin–orbit coupling is left out, which can move the gradients at and beside Sb. In our tests it moved some heavy elements' by next to nothing, and Bi's in Bi₂Se₃ by over half.", "The gradient at Ni is less sure than the known error says. In our repeats of gradients over 0.3 × 10²¹ V/m² that passed our other checks, our DFT code's and VASP's sizes differed by over a quarter at 17 of 48 sites of Ni and 12 of 44 of Ir, against 4% of all others.", "The gradients are those of the magnetic state, whose order, uneven filling of the orbitals or slight distortion can give a site a gradient or an asymmetry that the structure's symmetry forbids. Where it makes a site's atoms differ, the largest is given. An NQR line leaves out the hyperfine field of that order, which would split it.", "The remaining notes are on the crystal's structure and ground state.", "r²SCAN can give a metal moments that are too large, or that the real one lacks, and can choose the wrong order."], "caution": "Some of these results are doubtful; see the notes after them.", "structure": {"cell": {"a": 4.541, "c": 10.468}, "sites": [["La", "2g", 0, 0.5, 0.247], ["Ni", "1a", 0, 0, 0], ["Pd", "1c", 0.5, 0.5, 0.5], ["Pd", "1d", 0, 0, 0.5], ["Pd", "2g", 0, 0.5, 0.8834], ["Sb", "1b", 0.5, 0.5, 0], ["Sb", "2g", 0, 0.5, 0.6352]], "relaxed_in": "r²SCAN", "starting_structure": "a calculated one from the Alexandria database"}, "values": {"sites": {"La": {"Vzz_1e21_V_per_m2": -0.19, "asymmetry": 0.16, "isotope": "139La", "quadrupole_coupling_size_MHz": 0.927, "highest_NQR_line_MHz": 0.198}, "Ni": {"Vzz_1e21_V_per_m2": -2.53, "asymmetry": 0.0, "isotope": "61Ni", "quadrupole_coupling_size_MHz": 9.93, "highest_NQR_line_MHz": 4.96}, "Pd1": {"Vzz_1e21_V_per_m2": 1.01, "asymmetry": 0.0, "isotope": "105Pd", "quadrupole_coupling_size_MHz": 16.2, "highest_NQR_line_MHz": 4.85}, "Pd2": {"Vzz_1e21_V_per_m2": 0.64, "asymmetry": 0.0, "isotope": "105Pd", "quadrupole_coupling_size_MHz": 10.3, "highest_NQR_line_MHz": 3.08}, "Pd3": {"Vzz_1e21_V_per_m2": 5.15, "asymmetry": 0.09, "isotope": "105Pd", "quadrupole_coupling_size_MHz": 82.2, "highest_NQR_line_MHz": 24.6}, "Sb1": {"Vzz_1e21_V_per_m2": -5.3, "asymmetry": 0.0, "Vzz_axis": "along c", "isotope": "121Sb", "quadrupole_coupling_size_MHz": 69.5, "highest_NQR_line_MHz": 20.9}, "Sb2": {"Vzz_1e21_V_per_m2": -4.14, "asymmetry": 0.65, "Vzz_axis": "at right angles to c", "isotope": "121Sb", "quadrupole_coupling_size_MHz": 54.3, "highest_NQR_line_MHz": 15.2}}}, "ground_state": {"method": "r²SCAN", "program": "our DFT code", "energy_above_hull_meV_per_atom": 73, "magnetic_order": "antiferromagnetic", "kind_of_order_is_decided_in_this_method": false}, "notes_on_the_results": {"notes": ["By Löwdin's projections, Sb1's p orbital along the axis of Vzz holds 1.22 electrons, and the two across it 1.23 each on average; Sb2's p orbital along the axis of Vzz holds 1.24 electrons, and the two across it 1.19 each on average. These counts move charge from anions to cations, so they compare only between sites with like neighbours, and to about 0.03 electron. In our tests an imbalance of under 0.2 electron followed the gradient poorly.", "The gradient at Pd1, Pd2 and Pd3 is what is left of large parts that cancel. In our repeats of gradients over 0.3 × 10²¹ V/m² that passed our other checks, our DFT code's and VASP's sizes differed by over a quarter at 3 of 36 sites of Pd and 12 of 55 of Pt.", "At La, Ni, Pd1, Pd2 and Pd3, a coarser mesh of k-points may change the gradient by up to a quarter, or by 0.04 × 10²¹ V/m² where it is small.", "The remaining notes are on the crystal's structure and ground state.", "The magnetic order is undecided, since the lowest states are too close to rank with confidence."]}, "run_times": {"this_property": ["Our DFT code, r²SCAN single point with electric field gradients, 2 runs (20 atoms, spin-polarised): 80 s (256 k-points) and 2.3 min (484 k-points) on 16 vCPUs (AMD EPYC).", "Our DFT code, r²SCAN single point (20 atoms, 256 k-points, spin-polarised): 1.8 min on 16 vCPUs (AMD EPYC).", "Together these used 87 vCPU-minutes."]}}